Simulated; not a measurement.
{"formula": "CrI2", "space_group": "C2/m", "property": "band gap", "method": {"name": "HSE06, without phonons or spin–orbit coupling, but for the values that name the coupling", "program": "dft", "known_error": "In our tests on 44 magnetic insulators of 3d metals, HSE06 missed the measured gap, mostly an edge of absorption, by 0.7 eV on average, and was usually too wide."}, "notes": ["Whether the gap is direct is judged in the zone of the magnetic cell, which is twice as large as the crystal's primitive cell and folds its bands.", "That is with the moments along c, and is only an estimate, since a magnet's band edges may be other states in the two methods.", "The remaining notes are on the crystal's structure and ground state.", "r²SCAN+U+rVV10 can choose the wrong magnetic order, or give one to a crystal that really has none."], "caution": "The crystal's structure or ground state is in some doubt; see the notes after the results.", "values": {"band_gap_eV": 2.44, "gap_type": "indirect", "least_direct_gap_eV": 2.55, "band_gap_with_spin_orbit_eV": 2.44, "sizes_of_the_largest_moments_within_atomic_spheres_μB": {"Cr": 3.71}}, "measured": ["Measured on CrI2 (Cmc21): ordered moment 2.95 μB (for Cr, 8 K, time-of-flight neutron powder diffraction)."], "structure": {"cell": {"a": 7.546, "b": 3.946, "c": 7.519, "beta": 115.26}, "sites": [["Cr", "2a", 0, 0, 0], ["I", "4i", 0.2662, 0, 0.7567]], "relaxed_in": "r²SCAN+U+rVV10 (U = 1 eV on Cr)", "starting_structure": "a calculated one from the Materials Project"}, "ground_state": {"method": "r²SCAN+U+rVV10", "program": "dft", "energy_above_hull_meV_per_atom": 0, "band_gap_eV": 1.14, "band_gap_with_spin_orbit_eV": 1.15, "magnetic_order": "antiferromagnetic"}, "notes_on_the_results": {"notes": ["Spin–orbit coupling doesn't change the gap in r²SCAN+U+rVV10 on this structure, and so is taken not to change HSE06's.", "The remaining notes are on the crystal's structure and ground state.", "The lowest calculated mixture of competing phases rests on the fitted energy of Cr, with which that metal's compounds are usually off by 0.1 eV for each of its atoms, and seldom by over 0.3. Alloys and other metal-rich compounds of Cr are left out in r²SCAN+U+rVV10, and one of them might lower the mixture."]}, "run_times": {"this_property": ["HSE06 single point with band energies (6 atoms, 36 k-points, bands at 8 k-points, spin-polarised): 30 s on 16 vCPUs (Intel Xeon)."]}}